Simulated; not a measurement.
{"material": "amorphous Si₃₂Al₂₈B₂₀Zn₂₀ oxide", "nominal_atomic_percent": {"Al": 10.94, "B": 7.81, "O": 60.94, "Si": 12.5, "Zn": 7.81}, "how_its_cells_were_made": "The learned potential PET-MAD-S 1.6 cooled 6 melts of about 100 atoms (starting temperature 4000 to 4400 K) at 110 to 120 K/ps, with its pressure corrected to DFT's, to 45% of their starting temperature, and then to 300 K in a few ps. VASP, in r²SCAN+rVV10 without spin, then relaxed each glass's atoms and volume at 0 K. Springs kept the hot anions from pairing. So fast a quench leaves more disorder than a real glass has, and the composition may really crystallise or unmix.", "cell": "Number 2 of 6. One cell's values scatter about the glass's.", "atoms_in_the_cell": {"Al": 11, "B": 9, "O": 62, "Si": 12, "Zn": 8}, "structure": {"method": "A learned potential's quench, last relaxed in r²SCAN+rVV10 by our DFT code.", "cubic_cell_side_angstrom": 10.848, "positions_angstrom": {"Al": [[7.04, 10.29, 0.81], [9.11, 7.85, 1.51], [7.7, 5.31, 6.73], [3.13, 6.93, 1.8], [10.23, 6.77, 4.58], [6.24, 7.98, 8.15], [7.9, 6.24, 9.86], [7.2, 1.98, 1.73], [7.5, 10.66, 4.04], [7.65, 7.01, 4.05], [0.94, 4.14, 8.74]], "B": [[0.35, 9.32, 5.84], [2.57, 2.8, 10.57], [9.2, 3.9, 8.97], [9.38, 0.11, 6.26], [1.61, 6.24, 10.22], [10.03, 5.54, 10.83], [8.27, 3.61, 4.33], [6.04, 2.84, 3.76], [2.61, 0.87, 2.99]], "O": [[0.4, 5.53, 9.92], [7.47, 6.64, 8.19], [3.06, 5.35, 2.68], [8.48, 3.07, 1.32], [0.13, 2.85, 2.4], [5.29, 9.92, 0.92], [2.37, 8.74, 7.93], [4.8, 7.27, 1.64], [8.53, 10.15, 10.7], [3.9, 10.8, 9.77], [5.27, 3.2, 4.8], [1.59, 0.75, 7.92], [0.35, 8.1, 5.28], [6.09, 6.93, 5.18], [10.32, 3.11, 9.01], [5.59, 2.7, 2.49], [0.2, 10.4, 9.8], [6.65, 1.22, 0.24], [2.42, 8.11, 2.92], [9.19, 4.25, 3.58], [7.38, 8.34, 1.37], [1.48, 0.21, 2.48], [3.57, 0.24, 3.67], [10.36, 0.82, 1.11], [2.43, 3.97, 4.66], [6.07, 9.03, 9.51], [1.66, 1.87, 5.66], [0.7, 5.82, 4.01], [3.81, 2.87, 0.31], [9.29, 7.4, 3.21], [4.54, 9.11, 5.0], [1.56, 1.96, 0.19], [2.33, 3.54, 9.49], [3.66, 3.37, 6.82], [5.89, 4.8, 6.78], [3.02, 6.45, 5.18], [10.2, 9.88, 6.56], [6.0, 0.39, 4.75], [1.54, 10.04, 5.61], [8.99, 4.82, 9.99], [2.5, 2.13, 2.58], [2.37, 6.32, 9.08], [6.03, 2.15, 7.22], [6.52, 9.01, 6.79], [9.33, 6.86, 0.01], [1.88, 6.69, 0.58], [10.25, 5.04, 1.25], [3.66, 8.28, 10.17], [4.61, 7.22, 7.89], [8.34, 4.03, 7.95], [7.54, 0.28, 2.37], [8.81, 0.26, 5.05], [9.24, 1.04, 7.26], [10.39, 9.07, 1.25], [8.68, 6.39, 5.48], [1.15, 4.16, 7.03], [8.03, 3.87, 5.61], [3.74, 0.39, 6.28], [6.55, 6.22, 0.03], [7.43, 2.62, 3.75], [7.19, 8.88, 4.22], [6.97, 6.16, 2.69]], "Si": [[2.24, 5.46, 4.12], [10.05, 10.37, 0.23], [9.69, 3.77, 2.08], [4.51, 10.78, 4.94], [6.05, 8.53, 5.36], [2.19, 3.36, 6.11], [2.12, 0.53, 6.43], [5.25, 3.3, 6.47], [0.87, 1.63, 1.64], [3.24, 7.66, 8.7], [6.34, 6.98, 1.44], [4.75, 9.5, 10.33]], "Zn": [[10.63, 1.08, 8.61], [3.79, 3.53, 2.18], [7.86, 2.29, 6.97], [4.57, 6.09, 6.21], [2.57, 8.31, 4.85], [1.11, 9.16, 2.26], [4.89, 1.42, 10.58], [2.09, 10.22, 9.19]]}}, "density": {"method": "The volume that VASP's r²SCAN+rVV10 gave after the learned potential's quench.", "known_error": "It was 4% from the measured density (root mean square) in 45 oxide glasses and dense films.", "g_per_cm3": 2.92}, "thermal_conductivity": {"method": "Calculated by the harmonic theory of Allen and Feldman, in r²SCAN+rVV10 without spin, by our plane-wave PAW DFT code. That relaxed the cell's atoms again at its volume, to 0.003 eV/Å, and found its force constants by perturbation theory, at 500 eV and Γ. They were interpolated to 4×4×4 wavevectors, with the long-ranged forces of the Born charges. A mode's diffusivity sums its couplings to the others by the heat flux, and we gave that sum's delta function a Gaussian's standard deviation of 1.5 meV, which is four spacings of the lower half of the modes. The modes have Bose–Einstein statistics, and the structure is frozen at every temperature. Anharmonicity, the long free paths of sound waves, any electrons' heat and a film's interfaces are left out.", "known_error": "It usually reads low, and it failed its check on films. For about 55 bulk oxide glasses at room temperature, it gave a median 0.8 of the measured value, and 0.65 to 1.1 for eight in ten. About a quarter of those were measured as diffusivities, which we multiplied by our own heat capacities. For 19 oxide and nitride films the median was 0.8 too, but that range was 0.5 to 1.6, and it predicted the changes between one laboratory's films no better than assuming none. In–Zn and In–Ga–Zn oxides read 0.45 to 0.75, and no oxide of Hf or Zr could be checked. Other temperatures are nearly unchecked, and the cold values can be much lower still, as Si₃N₄'s was at 100 K.", "at_300_k_w_per_m_k": 0.772, "along_x_y_and_z_at_300_k_w_per_m_k": [0.934, 0.681, 0.7], "by_temperature_w_per_m_k": {"100 K": 0.383, "150 K": 0.533, "200 K": 0.639, "250 K": 0.715, "300 K": 0.772, "400 K": 0.847, "500 K": 0.893, "600 K": 0.923}}, "dielectric_response": {"method": "Perturbation theory in r²SCAN+rVV10 by our DFT code, on a shifted 2×2×2 mesh, with the ions' part from the harmonic modes at Γ. One soft mode can dominate that part in a cell.", "known_error": "These weren't themselves checked against measurements. In 356 oxide cells both constants were a median 2% above those of a method in VASP, whose static constant erred by about 25% against measured oxides. That one was 1.6 to 1.8 times too high for five of nine films with much La or Zr, and only 0.4 to 0.6 of the four highest measured constants, those of Nb₂O₅, SrTa₂O₆, LaLuO₃ and a bismuth borate.", "electronic_dielectric_constant": 2.54, "static_dielectric_constant": 5.87, "mean_born_charges_e": {"Al": 2.78, "B": 2.2, "O": -1.68, "Si": 3.11, "Zn": 2.03}}, "run_times": ["r²SCAN+rVV10 relaxation, perturbation theory with a field and Allen–Feldman sums in our DFT code (102 atoms): 383 s on 16 vCPUs (AMD EPYC)."]}